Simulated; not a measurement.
{"formula": "WTe2", "space_group": "P-6m2", "property": "electric field gradients and quadrupole couplings", "method": {"name": "r²SCAN+rVV10", "program": "dft", "known_error": "In our tests on 74 crystals, 83 quadrupole couplings of various elements lay typically 10% from the measured ones, and within 25% four times in five, though small ones can be far off."}, "notes": ["The gradients are for atoms at rest. Vzz is the tensor's principal value of largest size.", "Spin–orbit coupling is left out, which can move the gradients at and beside W and Te. In our tests it moved some heavy elements' by next to nothing, and Bi's in Bi₂Se₃ by over half.", "We haven't compared a gradient at W with measurement, so the known error doesn't cover it.", "The remaining notes are on the crystal's structure and ground state.", "Without spin–orbit coupling, a narrow gap in r²SCAN+rVV10 of a compound of Sb, Te, Hg or Tl can be too wide as well as too narrow.", "With spin–orbit coupling a gap in r²SCAN+rVV10 is usually too narrow, so it needn't be nearer the real one than the gap without."], "caution": "The crystal's structure or ground state is in some doubt; see the notes after the results.", "structure": {"cell": {"a": 3.535, "c": 7.843}, "sites": [["W", "1a", 0, 0, 0], ["Te", "2h", "1/3", "2/3", 0.2296]], "relaxed_in": "r²SCAN+rVV10", "starting_structure": "a calculated one from the Alexandria database"}, "values": {"sites": {"W": {"Vzz_1e21_V_per_m2": -19.5, "asymmetry": 0.0}, "Te": {"Vzz_1e21_V_per_m2": -17.6, "asymmetry": 0.0, "Vzz_axis": "along c"}}}, "ground_state": {"method": "r²SCAN+rVV10", "program": "dft", "energy_above_hull_meV_per_atom": 65, "magnetic_order": "none"}, "notes_on_the_results": {"notes": ["By Löwdin's projections, Te's p orbital along the axis of Vzz holds 1.51 electrons, and the two across it 1.32 each on average. These counts move charge from anions to cations, so they compare only between sites with like neighbours, and to about 0.03 electron. In our tests an imbalance of under 0.2 electron followed the gradient poorly.", "The remaining notes are on the crystal's structure and ground state.", "The crystal lies 65 meV per atom above another structure of this formula, one from the Materials Project in space group Pmn2_1."]}, "run_times": {"this_property": ["r²SCAN+rVV10 single point with electric field gradients (3 atoms, 605 k-points): 8 s on 4 vCPUs (AMD EPYC).", "r²SCAN+rVV10 single point (3 atoms, 605 k-points): 8 s on 4 vCPUs (AMD EPYC).", "Together these used 64 vCPU-seconds."]}}